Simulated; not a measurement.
{"formula": "KZr(HPO4)(PO4)", "space_group": "P2/c", "property": "point defect", "of": {"defect": "interstitial H"}, "method": {"name": "r²SCAN supercell at one k-point, searched from several starting structures in PBEsol, corrected for its size, and set against HSE06's band edges", "program": "VASP 6.6.1, with our DFT code for the band edges and the permittivity, and pydefect 0.10.1 for the correction", "known_error": "Hydrogen's levels were 0.07 eV from measured ones on average in eight semiconductors, though in wide gaps it came out deep where a shallow state is also seen; formation energies were 0.5 eV off for Schottky and Frenkel pairs, nearly all in halides, and a like calculation of neutral oxygen vacancies was 0.8 eV off."}, "notes": ["Only its likeliest places were calculated, so a lower one may have been missed. Only the nearest neighbours are listed, so longer bonds may be left out. HSE06 often makes so wide a gap too narrow, by a few tenths of an eV or, in the widest, by over 2 eV, so levels may lie further from one edge or both than is given, and one just inside the true gap may be missed. The edges' error also passes into the formation energies of charged states, and of those with a shallow or localised carrier.", "The remaining notes are on the crystal's structure and ground state.", "The gap in r²SCAN is typically 20 to 30% too narrow, by our tests."], "caution": "Some of these results are doubtful; see the notes after them.", "values": {"host_band_gap_eV": 6.18, "stable_charges": [1, -1], "transition_levels": [{"charges": "+1/-1", "above_valence_band_eV": 4.0, "below_conduction_band_eV": 2.18}], "formation_energy_with_fermi_level_at_valence_band_top_eV": {"+1": -2.42, "-1": 5.58}, "formation_energy_with_fermi_level_in_mid_gap_eV": 0.67, "growth_for_these_energies": {"favours_the_defect": "most", "chemical_potentials_from_elements_at_0_K_eV": {"H": -0.71}, "in_equilibrium_with": ["the phases into which the crystal would decompose, in its place", "H₂ gas at 1000 K and 1 bar"]}, "opposite_growth": {"chemical_potentials_from_elements_at_0_K_eV": {"H": -1.18}, "in_equilibrium_with": ["the phases into which the crystal would decompose, in its place", "O₂ gas at 1000 K and 1 bar", "solid KH₂PO₄ from the Materials Project", "solid KPO₃ from the Materials Project"], "adds_to_formation_energy_eV": 0.47}}, "structure": {"cell": {"a": 9.278, "b": 5.382, "c": 16.589, "beta": 114.28}, "sites": [["K", "2e", 0, 0.0244, 0.25], ["K", "2f", 0.5, 0.9381, 0.25], ["Zr", "4g", 0.2527, 0.2256, 0.4982], ["H", "4g", 0.2528, 0.4634, 0.2425], ["P", "4g", 0.1627, 0.2733, 0.111], ["P", "4g", 0.3347, 0.2747, 0.8847], ["O", "4g", 0.0126, 0.2408, 0.4098], ["O", "4g", 0.1942, 0.4925, 0.5698], ["O", "4g", 0.2263, 0.0418, 0.0839], ["O", "4g", 0.254, 0.296, 0.7846], ["O", "4g", 0.2548, 0.2913, 0.2142], ["O", "4g", 0.2639, 0.0554, 0.9161], ["O", "4g", 0.3126, 0.4857, 0.4285], ["O", "4g", 0.4874, 0.2223, 0.5865]], "relaxed_in": "r²SCAN", "starting_structure": "a calculated one from the Materials Project"}, "ground_state": {"method": "r²SCAN", "program": "our DFT code", "energy_above_hull_meV_per_atom": 5, "magnetic_order": "none"}, "notes_on_the_results": {"notes": ["Charges from +1 to −1 were calculated, in a supercell of 104 atoms whose images lie 10.7 Å apart. There, at one mean-value k-point, away from Γ, VASP relaxed about 14 defect structures with PBEsol, and then, with r²SCAN, the best at each charge that the defect held. A relaxation stops, often at its first step in the second functional, once it is predicted to gain under 4 meV more in the first or 8 meV in the second, and that gain is counted. One that runs out of steps may have up to 50 meV left. The size correction (after Kumagai and Oba) uses a static permittivity of 7.7 to 8.5 by axis.", "Aligned by the mean electrostatic potential, HSE06's valence-band top lies 0.81 eV below r²SCAN's, and its conduction-band bottom 0.36 eV above r²SCAN's, whose gap is 5.01 eV with the supercell's settings. Unless it is said below, a deep level stays put while those edges move, so its depth changes by that edge's shift.", "The level (+1/−1) takes more than one electron at once (negative U), and there the charge 0 lies 0.94 eV higher with its electron self-trapped (and its self-interaction taken out).", "At a charge of +1, it has 1 O at 1.01 Å. At a charge of −1, it has 1 H at 0.77 Å, and one H atom has moved 1.9 Å towards it.", "These energies put the crystal 5 meV per atom above its competing phases of other formulas, which is within the functional's error, so it is taken as level with them, which narrows the chemical potentials' range or fixes them.", "These further numbers aren't settled. The distortion that traps the electron costs 1.17 eV, so that its light would peak at 3.76 eV.", "With the Fermi level at the valence-band top, the formation energy is 2.52 eV at a charge of 0. By these runs that charge is never stable.", "H₂ and O₂ are taken as no richer than at 1000 K and 1 bar, and all else is at 0 K. Steam and hydrogen's other gaseous compounds are counted only as solids at 0 K, so in a crystal that hydrogen reduces easily the true formation energy is higher. With the Fermi level less than 2.42 eV above the valence-band top, or less than 0.60 eV below the conduction-band bottom, its energy is below zero, so it would form until it had pushed the Fermi level back.", "At −1 the search also started from H₂, which this H may form by taking one of the host's protons. Where that left a charge with several likely forms, r²SCAN relaxed each, and chose among them. A lower form that none of the starts leads to isn't ruled out."]}, "run_times": {"this_property": ["Our DFT code, r²SCAN single point (52 atoms, 12 k-points): 11 s on 16 vCPUs (AMD EPYC).", "Our DFT code, HSE06 single point with band energies (52 atoms, 8 k-points, bands at 3 k-points): 2.7 min on 32 vCPUs (AMD EPYC).", "Our DFT code, r²SCAN single point with band energies (52 atoms, 30 k-points, bands at 4 k-points): 17 s on 16 vCPUs (AMD EPYC).", "Our DFT code, r²SCAN DFPT Γ-point phonons, permittivity and Born charges with their ground state (52 atoms, 12 k-points, further k-points of its own for the field's response): 2.7 min on 16 vCPUs (AMD EPYC).", "pydefect, finite-size charge corrections, 22 runs: 2 to 4 s each on 4 vCPUs (AMD EPYC), summing to 59 s.", "Its runs, timed or not, include those on the perfect crystal, and any on an element, but not those behind its hull of competing phases."]}}